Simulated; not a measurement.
{"formula": "Ba8Au3In2", "space_group": "Cmmm", "property": "electric field gradients and quadrupole couplings", "method": {"name": "r²SCAN", "program": "dft", "known_error": "These runs use's own PAW data, which differ from the ground state's."}, "notes": ["The gradients are for atoms at rest. Vzz is the tensor's principal value of largest size. A coupling is the size of eQVzz/h, for the isotope's tabulated quadrupole moment Q (Stone, IAEA, INDC(NDS)-0833, 2021). A site's number counts its element's sites in the structure's order.", "Spin–orbit coupling is left out, which can move the gradients at and beside Au and In. In our tests it moved some heavy elements' by next to nothing, and Bi's in Bi₂Se₃ by over half."], "caution": "Some of these results are doubtful; see the notes after them.", "structure": {"cell": {"a": 11.596, "b": 16.475, "c": 5.789}, "sites": [["Ba", "4i", 0, 0.123, 0], ["Ba", "4i", 0, 0.383, 0], ["Ba", "8q", 0.2425, 0.3801, 0.5], ["Au", "2c", 0.5, 0, 0.5], ["Au", "4g", 0.243, 0, 0], ["In", "4j", 0, 0.2451, 0.5]], "relaxed_in": "r²SCAN", "starting_structure": "a calculated one from the Alexandria database"}, "values": {"sites": {"Ba1": {"Vzz_1e21_V_per_m2": -4.57, "asymmetry": 0.76, "isotope": "137Ba", "quadrupole_coupling_size_MHz": 26.1, "highest_NQR_line_MHz": 14.2}, "Ba2": {"Vzz_1e21_V_per_m2": 7.49, "asymmetry": 0.6, "isotope": "137Ba", "quadrupole_coupling_size_MHz": 42.7, "highest_NQR_line_MHz": 22.6}, "Ba3": {"Vzz_1e21_V_per_m2": -6.79, "asymmetry": 0.69, "isotope": "137Ba", "quadrupole_coupling_size_MHz": 38.8, "highest_NQR_line_MHz": 20.9}, "Au1": {"Vzz_1e21_V_per_m2": -2.42, "asymmetry": 0.57, "Vzz_axis": "along c", "isotope": "197Au", "quadrupole_coupling_size_MHz": 32.0, "highest_NQR_line_MHz": 16.9}, "Au2": {"Vzz_1e21_V_per_m2": -6.1, "asymmetry": 0.22, "Vzz_axis": "along b", "isotope": "197Au", "quadrupole_coupling_size_MHz": 80.6, "highest_NQR_line_MHz": 40.6}, "In": {"Vzz_1e21_V_per_m2": 2.87, "asymmetry": 0.1, "isotope": "115In", "quadrupole_coupling_size_MHz": 53.6, "highest_NQR_line_MHz": 8.93}}}, "ground_state": {"method": "r²SCAN", "program": "dft", "energy_above_hull_meV_per_atom": 61, "magnetic_order": "none"}, "notes_on_the_results": {"notes": ["At Au1, a coarser mesh of k-points changes the gradient by 10%.", "By Löwdin's projections in the DFT code, Au1's d orbitals hold 9.71 electrons, and dxy + dx²−y² − (dxz + dyz)/2 − dz² is 0.00, with z along the axis of Vzz; Au2's d orbitals hold 9.72 electrons, and dxy + dx²−y² − (dxz + dyz)/2 − dz² is 0.00, with z along the axis of Vzz. These counts move charge from anions to cations, so they compare only between sites with like neighbours, and to about 0.03 electron. A positive imbalance makes Vzz more positive, but uneven p orbitals, which aren't counted, often outweigh it.", "The gradient at Au1 and Au2 is less sure than the known error says. Those of linear gold(I) were 11 to 38% too small, and those of square-planar gold(III) up to 1.9 mm/s off, most of all where the measured one is near zero.", "At Ba1, Ba2, Ba3 and In, a coarser mesh of k-points may change the gradient by up to a quarter, or by 0.04 × 10²¹ V/m² where it is small."]}, "run_times": {"this_property": ["r²SCAN single point with electric field gradients (13 atoms, 336 k-points): 61 s on 4 vCPUs (Intel Xeon).", "r²SCAN single point with electric field gradients on a coarser k-mesh as a check (13 atoms, 180 k-points): 99 s on 4 vCPUs (Intel Xeon).", "r²SCAN single point (13 atoms, 180 k-points): 60 s on 16 vCPUs (Intel Xeon).", "Together these used 27 vCPU-minutes."]}}